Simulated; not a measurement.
{"formula": "Sc2CuGa", "space_group": "Fm-3m", "property": "Bader charges", "method": {"name": "r²SCAN, with Bader's analysis of the density", "program": "our DFT code", "known_error": "In our tests on over 100 crystals, our DFT code's and VASP's mean charges of an element differed by 0.01 e in the median, and by about 0.3 e at most, in perchlorates, where our DFT code's match a calculation with all the electrons."}, "notes": ["A Bader charge is not an oxidation state: in a salt it's usually smaller, and in an alloy it also counts how the atoms share the space.", "Our own script averages the atoms' charges, and gives any maximum of the density on a bond between two like atoms of a non-metal or metalloid to those atoms.", "Electrons between the atoms, as in an electride, count as an atom's unless the density has a maximum there."], "values": {"mean_charges_e": {"Sc": 1.48, "Cu": -1.26, "Ga": -1.69}, "mean_basin_volumes_Å3": {"Sc": 11.8, "Cu": 21.8, "Ga": 26.2}}, "structure": {"cell": {"a": 6.591}, "sites": [["Sc", "8c", 0.25, 0.25, 0.25], ["Cu", "4a", 0, 0, 0], ["Ga", "4b", 0.5, 0.5, 0.5]], "relaxed_in": "r²SCAN", "starting_structure": "a calculated one from the Open Quantum Materials Database"}, "ground_state": {"method": "r²SCAN", "program": "our DFT code", "energy_above_hull_meV_per_atom": 2, "magnetic_order": "none"}, "run_times": {"this_property": ["Our DFT code, r²SCAN single point with Bader charges (4 atoms, 14×14×14 k-mesh): 9 s on 4 vCPUs (AMD EPYC)."]}}